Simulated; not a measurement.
{"formula": "Mg2Ag2In", "space_group": "C2/c", "property": "Bader charges", "method": {"name": "r²SCAN, with Bader's analysis of the density", "program": "our DFT code", "known_error": "In our tests on over 100 crystals, our DFT code's and VASP's mean charges of an element differed by 0.01 e in the median, and by about 0.3 e at most, in perchlorates, where our DFT code's match a calculation with all the electrons."}, "notes": ["A Bader charge is not an oxidation state: in a salt it's usually smaller, and in an alloy it also counts how the atoms share the space.", "Our own script averages the atoms' charges, and gives any maximum of the density on a bond between two like atoms of a non-metal or metalloid to those atoms.", "Electrons between the atoms, as in an electride, count as an atom's unless the density has a maximum there."], "values": {"mean_charges_e": {"Mg": 1.52, "Ag": -1.08, "In": -0.87}, "mean_basin_volumes_Å3": {"Mg": 6.8, "Ag": 26.7, "In": 29.2}}, "structure": {"cell": {"a": 10.119, "b": 5.232, "c": 7.762, "beta": 110.4}, "sites": [["Mg", "8f", 0.1865, 0.1616, 0.1488], ["Ag", "8f", 0.1082, 0.3314, 0.4581], ["In", "4e", 0, 0.7938, 0.25]], "relaxed_in": "r²SCAN", "starting_structure": "a calculated one from the Alexandria database"}, "ground_state": {"method": "r²SCAN", "program": "our DFT code", "energy_above_hull_meV_per_atom": 18, "magnetic_order": "none"}, "run_times": {"this_property": ["Our DFT code, r²SCAN single point with Bader charges (10 atoms, 480 k-points): 13 s on 16 vCPUs (AMD EPYC)."]}}